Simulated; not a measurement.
{"formula": "NaScP2O7", "space_group": "P2_1/c", "property": "electronic permittivity and Born charges", "method": {"name": "HSE06 perturbation theory, with the ions held, on the structure from r²SCAN", "program": "dft", "known_error": "In our tests of HSE06 on 19 crystals without moments, the electronic permittivity was typically 2% from the measured one, and at worst 35% too low."}, "notes": ["The indices and the reflectance, at normal incidence, hold well below the gap and above the vibrations, and the polarisability is by Clausius and Mossotti's relation. A single permittivity is a mean over directions, and the single index and the reflectance follow from the mean electronic permittivity. The principal indices are listed lowest first, and the birefringence is their spread.", "Tensors have x along a and y in the plane of a and b, and a Born tensor is that of the atom at its site's listed position, with a row for each direction of the field. An element's sites are numbered in the structure's order.", "The structure's stability wasn't tested in HSE06.", "The remaining notes are on the crystal's structure and ground state.", "The gap in r²SCAN is typically 20 to 30% too narrow, by our tests."], "values": {"electronic_permittivity": 2.57, "refractive_index": 1.6, "principal_refractive_indices": [1.597, 1.606, 1.611], "birefringence": 0.014, "reflectance_below_the_gap": 0.054, "electronic_polarisability_Å3_per_formula_unit": 11.6, "electronic_permittivity_tensor": [[2.56, 0, 0.02], [0, 2.58, 0], [0.02, 0, 2.58]], "born_charges_e": [{"site": "Na", "mean": 1.15, "tensor": [[1.1, 0, 0], [0.03, 1.15, 0], [0.05, 0.02, 1.21]]}, {"site": "Sc", "mean": 4.0, "tensor": [[4.19, 0.27, 0.08], [-0.16, 4.18, 0.2], [0.16, -0.15, 3.63]]}, {"site": "P1", "mean": 3.7, "tensor": [[3.4, -0.2, -0.63], [0.2, 3.72, -0.29], [0.29, 0.25, 3.98]]}, {"site": "P2", "mean": 3.82, "tensor": [[3.76, 0.07, 0.78], [-0.22, 3.62, 0.17], [-0.35, -0.12, 4.07]]}, {"site": "O1", "mean": -1.8, "tensor": [[-2.65, -0.18, -0.19], [-0.15, -1.23, 0], [-0.41, 0.03, -1.51]]}, {"site": "O2", "mean": -1.78, "tensor": [[-1.39, -0.51, 0.47], [-0.45, -2.43, 0.63], [0.3, 0.65, -1.52]]}, {"site": "O3", "mean": -1.82, "tensor": [[-1.44, 0.64, 0.58], [0.64, -2.34, -0.81], [0.46, -0.77, -1.67]]}, {"site": "O4", "mean": -1.82, "tensor": [[-1.64, -0.71, 0.12], [-0.78, -2.34, 0.53], [0.28, 0.51, -1.49]]}, {"site": "O5", "mean": -1.81, "tensor": [[-1.5, 0.67, 0.13], [0.67, -2.31, -0.37], [0.29, -0.45, -1.62]]}, {"site": "O6", "mean": -1.78, "tensor": [[-1.15, 0.07, 0], [0.07, -0.96, 0.06], [0.03, 0.09, -3.22]]}, {"site": "O7", "mean": -1.87, "tensor": [[-2.7, 0.01, -1.34], [0.03, -1.05, 0.02], [-1.09, 0, -1.85]]}]}, "structure": {"cell": {"a": 8.863, "b": 5.292, "c": 13.38, "beta": 115.68}, "sites": [["Na", "4e", 0.0472, 0.23, 0.1912], ["Sc", "4e", 0.239, 0.2382, 0.9723], ["P", "4e", 0.1804, 0.7225, 0.1166], ["P", "4e", 0.3318, 0.7454, 0.3525], ["O", "4e", 0.0244, 0.7239, 0.6342], ["O", "4e", 0.1879, 0.0546, 0.5885], ["O", "4e", 0.2008, 0.5996, 0.5355], ["O", "4e", 0.2258, 0.5399, 0.865], ["O", "4e", 0.2459, 0.0079, 0.8456], ["O", "4e", 0.3354, 0.7178, 0.7341], ["O", "4e", 0.4885, 0.2448, 0.5633]], "relaxed_in": "r²SCAN", "starting_structure": "a measured one from the Crystallography Open Database"}, "ground_state": {"method": "r²SCAN", "program": "dft", "energy_above_hull_meV_per_atom": 0, "magnetic_order": "none"}, "run_times": {"this_property": ["HSE06 single point (44 atoms, 9 k-points): 38 s on 16 vCPUs (Intel Xeon).", "HSE06 DFPT permittivity and Born charges with their ground state (44 atoms, 9 k-points, further k-points of its own for the field's response): 2.9 min on 32 vCPUs (Intel Xeon).", "Together these used 1.7 vCPU-hours."]}}